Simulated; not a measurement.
{"formula": "CdAs2", "space_group": "I4_122", "property": "point defect", "of": {"defect": "O on As's site"}, "method": {"name": "r²SCAN+rVV10 supercell at one k-point, searched from several starting structures in PBEsol, corrected for its size, and set against HSE06's band edges", "program": "VASP 6.6.1, with our DFT code for the band edges and the permittivity, and pydefect 0.10.1 for the correction", "known_error": "Twenty donors' levels were 0.15 eV from measured ones on average, but the seven deeper than 0.1 eV were 0.4 off and the worst 1.4; formation energies were 0.5 eV off for Schottky and Frenkel pairs, nearly all in halides, and a like calculation of neutral oxygen vacancies was 0.8 eV off."}, "notes": ["Charges from +1 to −1 were calculated, in a supercell of 48 atoms whose images lie 11.3 Å apart. There, at one mean-value k-point, away from Γ, VASP relaxed ten defect structures with PBEsol, and then, with r²SCAN+rVV10, the best at each charge that the defect held. A relaxation stops, often at its first step in the second functional, once it is predicted to gain under 4 meV more in the first or 8 meV in the second, and that gain is counted. One that runs out of steps may have up to 50 meV left. The size correction (after Kumagai and Oba) uses a static permittivity of 17.2 to 18.6 by axis.", "O₂ is taken as no richer than at 1000 K and 1 bar, and all else is at 0 K.", "A DX centre isn't ruled out, since the search has missed that deep state of charge −1 in other such donors. Only the nearest neighbours are listed, so longer bonds may be left out."], "caution": "The crystal's structure or ground state is in some doubt; see the notes after the results.", "structure": {"cell": {"a": 7.981, "c": 4.691}, "sites": [["Cd", "4a", 0, 0, 0], ["As", "8f", 0.4396, 0.25, 0.125]], "relaxed_in": "r²SCAN+rVV10", "starting_structure": "a calculated one from the Materials Project"}, "values": {"host_band_gap_eV": 0.93, "stable_charges": [1, 0], "further_charges_may_be_stable": true, "transition_levels": [{"charges": "+1/0", "above_valence_band_eV": 0.92, "below_conduction_band_eV": 0.01, "kind": "shallow donor"}], "formation_energy_with_fermi_level_at_valence_band_top_eV": {"+1": 1.06, "0": 1.98, "-1": 2.96}, "formation_energy_with_fermi_level_in_mid_gap_eV": 1.53, "growth_for_these_energies": {"favours_the_defect": "most", "chemical_potentials_from_elements_at_0_K_eV": {"O": -2.4, "As": -0.08}, "in_equilibrium_with": ["solid CdO from the Materials Project", "solid Cd₃As₂O₆ (structure by analogy)"]}}, "ground_state": {"method": "r²SCAN+rVV10", "program": "our DFT code", "energy_above_hull_meV_per_atom": 0, "magnetic_order": "none"}, "notes_on_the_results": {"notes": ["Aligned by the mean electrostatic potential, HSE06's valence-band top lies 0.16 eV below r²SCAN+rVV10's, and its conduction-band bottom 0.15 eV above r²SCAN+rVV10's, whose gap is 0.62 eV with the supercell's settings. Unless it is said below, a deep level stays put while those edges move, so its depth changes by that edge's shift.", "The level (+1/0) is shallow: no deeper state of its electron was found by a search that began in PBEsol, and a hydrogen-like model with a calculated band mass of 0.23 free-electron masses binds it by under 0.01 eV. No negative state was found to be stable in the gap (though the crossing (+1/−1) lies only 0.02 eV inside the conduction band).", "At a charge of +1, it has 2 As at 1.87 Å, where As had 2 As at 2.44 Å and 2 Cd at 2.70 Å, and lies 0.5 Å off the site.", "At a charge of −1 it or the atoms near it can rearrange, but the best such structure that was found misses being stable by 0.05 eV where it comes nearest: it has 1 As at 1.82 Å and 2 Cd at 2.29 Å, where As had 2 As at 2.44 Å and 2 Cd at 2.70 Å, and lies 0.7 Å off the site, and one Cd atom has moved 1.3 Å towards the defect's site.", "The remaining notes are on the crystal's structure and ground state.", "At its size, the gap in r²SCAN+rVV10 is typically 20 to 40% too narrow, by our tests, and can be under half the real one."]}, "run_times": {"this_property": ["Our DFT code, r²SCAN single point, 2 runs (6 atoms): 3 s (81 k-points) and 14 s (256 k-points) on 4 vCPUs (AMD EPYC).", "Our DFT code, r²SCAN single point with band energies, 3 runs (6 atoms): from 12 s (160 k-points, bands at 6 k-points) to 20 s (160 k-points, bands at 84 k-points) on 4 vCPUs (AMD EPYC), summing to 46 s.", "Our DFT code, HSE06 single point with band energies (6 atoms, 6×6×6 k-mesh, bands at 3 k-points): 85 s on 16 vCPUs (AMD EPYC).", "Our DFT code, r²SCAN DFPT Γ-point phonons, permittivity and Born charges with their ground state (6 atoms, 160 k-points, 1,215-point k-mesh for the density and further k-points of its own for the field's response): 59 s on 16 vCPUs (AMD EPYC).", "pydefect, finite-size charge corrections, 9 runs: 2 to 3 s each on 4 vCPUs (Intel Xeon), summing to 20 s.", "Its runs, timed or not, include those on the perfect crystal, and any on an element, but not those behind its hull of competing phases."]}}